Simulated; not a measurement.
{"formula": "V6GaSn", "space_group": "Amm2", "property": "Bader charges", "method": {"name": "r²SCAN, with Bader's analysis of the density", "program": "our DFT code", "known_error": "In our tests on over 100 crystals, our DFT code's and VASP's mean charges of an element differed by 0.01 e in the median, and by about 0.3 e at most, in perchlorates, where our DFT code's match a calculation with all the electrons."}, "notes": ["Sites are numbered by element in the order of the structure's list, and are given only where an element's atoms differ by 0.05 e or more.", "A Bader charge is not an oxidation state: in a salt it's usually smaller, and in an alloy it also counts how the atoms share the space.", "Our own script averages the atoms' charges, and gives any maximum of the density on a bond between two like atoms of a non-metal or metalloid to those atoms.", "Electrons between the atoms, as in an electride, count as an atom's unless the density has a maximum there.", "The values leave out spin–orbit coupling.", "The remaining notes are on the crystal's structure and ground state.", "r²SCAN can give a metal moments that are too large, or that the real one lacks, and can choose the wrong order.", "r²SCAN's large moments on V made several metals' volumes over 5% too large in our tests."], "values": {"mean_charges_e": {"V": 0.35, "Ga": -0.95, "Sn": -1.16}, "charges_of_unlike_sites_e": {"V1": 0.27, "V2": 0.29, "V3": 0.35, "V4": 0.42}, "mean_basin_volumes_Å3": {"V": 12.9, "Ga": 18.1, "Sn": 22.3}}, "structure": {"cell": {"a": 4.384, "b": 5.94, "c": 9.039}, "sites": [["V", "2a", 0, 0, 0], ["V", "2b", 0.5, 0, 0.262], ["V", "4d", 0, 0.2316, 0.2335], ["V", "4e", 0.5, 0.2515, 0.5253], ["Ga", "2a", 0, 0, 0.4819], ["Sn", "2b", 0.5, 0, 0.7784]], "relaxed_in": "r²SCAN", "starting_structure": "a calculated one from the Alexandria database"}, "ground_state": {"method": "r²SCAN", "program": "our DFT code", "energy_above_hull_meV_per_atom": 30, "magnetic_order": "antiferromagnetic"}, "run_times": {"this_property": ["Our DFT code, r²SCAN single point with Bader charges (16 atoms, 360 k-points, spin-polarised): 2.2 min on 16 vCPUs (AMD EPYC)."]}}